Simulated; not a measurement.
{"material": "amorphous Si₅₂Al₃₀Y₁₈ oxide", "nominal_atomic_percent": {"Al": 10.87, "O": 63.77, "Si": 18.84, "Y": 6.52}, "how_its_cells_were_made": "The learned potential PET-MAD-S 1.6 cooled 6 melts of about 101 atoms (starting temperature 3800 to 4300 K) at 84 to 95 K/ps, with its pressure corrected to DFT's, to 45% of their starting temperature, and then to 300 K in a few ps. VASP, in r²SCAN+rVV10 without spin, then relaxed each glass's atoms and volume at 0 K. Springs kept the hot anions from pairing. So fast a quench leaves more disorder than a real glass has, and the composition may really crystallise or unmix.", "cells": 6, "density": {"method": "The volume that VASP's r²SCAN+rVV10 gave after the learned potential's quench.", "known_error": "It was 4% from the measured density (root mean square) in 45 oxide glasses and dense films.", "g_per_cm3": 3.17}, "thermal_conductivity": {"method": "Calculated by the harmonic theory of Allen and Feldman, in r²SCAN+rVV10 without spin, by our plane-wave PAW DFT code. That relaxed each cell's atoms again at its volume, to 0.003 eV/Å, and found its force constants by perturbation theory, at 500 eV and Γ. They were interpolated to 4×4×4 wavevectors, with the long-ranged forces of the Born charges. A mode's diffusivity sums its couplings to the others by the heat flux, and we gave that sum's delta function a Gaussian's standard deviation of 1.4 to 1.5 meV, which is four spacings of the lower half of the modes. The modes have Bose–Einstein statistics, and the structure is frozen at every temperature. Anharmonicity, the long free paths of sound waves, any electrons' heat and a film's interfaces are left out.", "known_error": "It usually reads low, and it failed its check on films. For about 55 bulk oxide glasses at room temperature, it gave a median 0.8 of the measured value, and 0.65 to 1.1 for eight in ten. About a quarter of those were measured as diffusivities, which we multiplied by our own heat capacities. For 19 oxide and nitride films the median was 0.8 too, but that range was 0.5 to 1.6, and it predicted the changes between one laboratory's films no better than assuming none. In–Zn and In–Ga–Zn oxides read 0.45 to 0.75, and no oxide of Hf or Zr could be checked. Other temperatures are nearly unchecked, and the cold values can be much lower still, as Si₃N₄'s was at 100 K.", "numerical_tests": "In tests on three to fourteen oxide cells each, other k-points, a higher cutoff or HSE06 moved the value at 300 K by under 2%. Twice the atoms moved Al₂O₃'s by 2%, and SiO₂'s by −1 ± 8%. VASP's force constants, with our own sum, agreed within 3% in two cells.", "cautions": ["Some of these results are doubtful; see the notes after them."], "at_300_k_w_per_m_k": 0.905, "its_standard_error_over_the_cells": 0.03, "by_cell_at_300_k_w_per_m_k": {"1": 0.93, "2": 0.929, "3": 0.906, "4": 1.02, "5": 0.842, "6": 0.8}, "thermal_diffusivity_at_300_k_mm2_per_s": 0.436, "by_temperature_w_per_m_k": {"100 K": 0.431, "150 K": 0.613, "200 K": 0.743, "250 K": 0.836, "300 K": 0.905, "400 K": 0.998, "500 K": 1.05, "600 K": 1.09}, "notes_on_the_results": {"cautions": ["In cell 2, some interpolated modes away from Γ are imaginary, and are left out."]}}, "minimum_thermal_conductivity": {"method": "Cahill and Pohl's formula, for comparison, with the speeds of sound from Voigt's averages of VASP's r²SCAN+rVV10 elastic constants. For those a learned potential proposed how the ions follow a strain.", "known_error": "For about 75 oxides and nitrides, the value at 300 K was a median 1.0 times the measured one, and 0.7 to 1.6 for eight in ten. Such cells' Young's moduli average about a fifth under the measured ones, so the speeds are probably a tenth low.", "longitudinal_and_transverse_speeds_km_per_s": [6.23, 3.46], "at_300_k_w_per_m_k": 1.1, "at_high_temperature_w_per_m_k": 1.3}, "thermodynamics": {"method": "Our harmonic sums over the same r²SCAN+rVV10 modes of our DFT code, at constant volume.", "known_error": "They weren't checked against measurements. They leave out anharmonicity, expansion, the glass transition and the configurational entropy.", "heat_capacity_j_per_g_k": {"100 K": 0.234, "150 K": 0.371, "200 K": 0.486, "250 K": 0.579, "300 K": 0.655, "400 K": 0.766, "500 K": 0.838, "600 K": 0.886}, "vibrational_entropy_at_300_k_j_per_k_and_mole_of_atoms": 15.0, "zero_point_energy_mev_per_atom": 93.5}, "vibrations": {"method": "Our sums over the same harmonic r²SCAN+rVV10 modes and Allen–Feldman diffusivities of our DFT code, with the cells pooled. A participation ratio is 1 where all atoms share a mode's energy equally.", "known_error": "They weren't checked against measurements. In four cells of various glasses, VASP's wavenumbers agreed within about 5 cm⁻¹ (root mean square). So small a cell describes the lowest band poorly, and overstates a localised mode's participation ratio.", "columns": ["per cent of the modes", "their mean diffusivity in mm²/s", "per cent of the conductivity at 300 K", "their mean participation ratio at Γ", "per cent of the infrared intensity at Γ, by the Born charges of every cell"], "by_wavenumber_per_cm": {"0 to 100": [5.4, 0.827, 15.8, 0.26, 0.6], "100 to 200": [13.6, 0.573, 26.8, 0.4, 2.4], "200 to 300": [13.5, 0.477, 20.7, 0.46, 4.2], "300 to 400": [13.6, 0.402, 15.7, 0.46, 6.8], "400 to 500": [11.7, 0.326, 9.5, 0.43, 11.3], "500 to 600": [8.1, 0.264, 4.5, 0.35, 7.2], "600 to 700": [6.6, 0.259, 2.9, 0.29, 6.8], "700 to 800": [6.4, 0.194, 1.7, 0.24, 8.5], "800 to 900": [4.4, 0.117, 0.5, 0.11, 10.5], "900 to 1000": [6.4, 0.14, 0.7, 0.13, 16.9], "1000 to 1100": [6.4, 0.191, 0.7, 0.14, 15.1], "1100 to 1200": [3.4, 0.233, 0.4, 0.1, 9.1], "1200 to 1300": [0.5, 0.14, 0.0, 0.04, 0.6]}}, "dielectric_response": {"method": "Perturbation theory in r²SCAN+rVV10 by our DFT code, on a shifted 2×2×2 mesh, with the ions' part from the harmonic modes at Γ. One soft mode can dominate that part in a cell, so these are medians over every cell.", "known_error": "These weren't themselves checked against measurements. In 356 oxide cells both constants were a median 2% above those of a method in VASP, whose static constant erred by about 25% against measured oxides. That one was 1.6 to 1.8 times too high for five of nine films with much La or Zr, and only 0.4 to 0.6 of the four highest measured constants, those of Nb₂O₅, SrTa₂O₆, LaLuO₃ and a bismuth borate.", "electronic_dielectric_constant": 2.71, "static_dielectric_constant": 7.8, "mean_born_charges_e": {"Al": 2.76, "O": -1.79, "Si": 3.23, "Y": 3.6}}, "run_times": ["r²SCAN+rVV10 relaxation, perturbation theory with a field and Allen–Feldman sums in our DFT code, 6 runs (97 to 102 atoms): 353 to 413 s each on 16 vCPUs (AMD EPYC)."]}